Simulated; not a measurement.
{"title": "A matched pair for the selective deposition of HfO₂: HfCp(NMe₂)₃, with no inhibitor, on Cu(111) and on ZrO₂", "precursor": "HfCp(NMe₂)₃ [(cyclopentadienyl)tris(dimethylamido)hafnium]", "series": ["Selective deposition: each precursor, with no inhibitor, on two surfaces. The first is bare Cu(111), and the second is hydroxylated monoclinic ZrO₂(-111), with 4.5 bridging OH per nm²", "Selective deposition: HfCp(NMe₂)₃ [(cyclopentadienyl)tris(dimethylamido)hafnium], with no inhibitor, on two surfaces. The first is bare Cu(111), and the second is each member in turn"], "method": "Plane-wave PAW DFT, on periodic slabs. Learned potentials quenched any glass and proposed the poses and paths, and r²SCAN+rVV10 refined the lowest, so it gives the structures, bond lengths and charges. The other functionals' energies are single points on those structures, with hybrids only where the slab has a gap. A lower pose or path may exist, and only a few sorts of first reaction were searched.", "known_errors": "Such calculations failed our test of whether they predict a measured selectivity. A kinetic rule, which we fixed beforehand, turned their energies into a call of growth on one surface, on the other, or with no selectivity. It was right for 22 of 50 published cases (44%), where always saying “no selectivity” is right for 25. Of the 25 selective cases it got 6 and had 3 backwards, and it called 9 of the other 25 selective. Where all the functionals agreed it was right for 19 of 38. On 24 further cases it got 11, as does that same guess. This tests the slabs, the energies and that rule together, and says nothing of any one energy's accuracy. The simpler comparisons of rates that are given here weren't tested themselves, and neither they nor the methods' agreement should be read as a forecast of whether or where a film grows. Each surface is one small, ideal patch, which is taken to stay as it is. A rate is that of the most reactive site that was found, however scarce, so a face with few such sites can seem as reactive as one with many. Steps, grain boundaries, dirt, later reactions, the precursor's decomposition in the gas and the growth of nuclei are left out, so a ratio of first steps' rates isn't a film's selectivity. This method's transition states missed our check against measurements: r²SCAN+rVV10 put 18 of 19, mostly of small molecules on silicon and metals, lower against the gas than experiments do, and was off by 0.38 eV on average (76% of their mean size, or 3.7 decades in a rate at 250 °C), and rev-vdW-DF2 by 0.30 eV (59%). A second check judged r²SCAN+rVV10's mean errors by pass marks that we fixed beforehand. Its measurements are mostly of small molecules, and its desorptions mostly of weakly bound ones, near 200 K. The 55 free-energy barriers to desorption from metals were 22% off, mostly too high, which passes, but is no better than guessing one value for all (rev-vdW-DF2 was 30% off, mostly too low, and misses). Without Au and Ag r²SCAN+rVV10's error is 32%, which would miss. The 31 on bare oxides and graphite were 18% off, which passes (rev-vdW-DF2 was 29% off, and misses). The 20 prefactors of desorption were 1.5 decades off, mostly too high, which only just passes, but is no better than guessing one value for all. The 16 free-energy barriers to a first reaction on metals were 26% off, mostly too low, which misses (rev-vdW-DF2 was 26% off, mostly too low, and misses). The 14 free-energy barriers to a layer's decomposition on metals were 51% off, mostly too high, which misses, and is no better than guessing one value for all (rev-vdW-DF2 was 50% off, and misses). The worst was four times too high, in a perfect layer that left its fragments no free site, and 3 more layers gave no value. The 10 chances that a precursor reacts at a collision were 4.2 decades off, too high in 8, which misses, and is no better than guessing one value for all (rev-vdW-DF2 was 4.0 decades off, too high in 8, and misses). About half of those references are our estimates from the dose that saturates a face, whereas the calculation is for its best site. The 12 chances that H₂ or CH₄ reacts at a collision with a metal were 1.6 decades off, too high in 12, which passes (rev-vdW-DF2 was 1.0 decades off, too high in 10, and passes). The 43 full layers' densities were 27% off, which misses. On metals the outcome was right for 42 of 43 molecules that react on heating, and 18 of 27 that leave whole, which misses. Another 5 of its slowest cases hadn't ended. No rate was checked for a precursor of Mo, Ru or Hf, on a native oxide, or for any precursor on a layer.", "definitions": "Energies are electronic ones, in eV, with no zero-point term. A binding energy, a top and a reaction energy count from the surface and the molecule apart, and are negative where they lie lower. A reaction's top is its highest saddle, or what stands in for one, and its products may lie higher still. Its barrier is that top above the whole molecule's bound state, as it's given. No barrier was searched between that state and the gas or a path's start, so the desorption barrier is taken as the binding's size. A reaction's values are those of the site where its path was followed, and its product may lie lower at another. A table of the fastest reaction's rates takes each method's own fastest at each temperature. A star marks what is bound to the surface, and ·H a molecule or ligand that has taken up a hydrogen.", "rates": {"about": "Rates are by transition-state theory, from each named method's energies on r²SCAN+rVV10's structures, with a value for each temperature. The spread is the range of the methods' logarithms. rev-vdW-DF2 and optB88-vdW are close kin, so their agreement shows little. Gases are ideal, with their translation, rigid rotation, symmetry number and spin. Calculated vibrations are r²SCAN+rVV10's harmonic ones, of the whole molecule and of the surface's light atoms that it engages. A small imaginary one counts as real, and any under 50 cm⁻¹ is raised to that. Estimated vibrations come from a rule of ours, which turns a gas's rigid motions into soft vibrations and is fitted to calculated ones, so their prefactors are only typical ones. On 919 calculated states, most of them outside that fit, it misses the free energy's thermal part by 12% on average (about 13-fold in a rate at 280 °C), and by far more with bulky ligands, so it's shifted to match a like calculated state where there is one. Every site is taken to cover 0.2 nm², to match the calculated one, to ignore its neighbours and to trap each molecule that strikes it while it's empty. Desorption follows from that by detailed balance. “At once” marks a constant over kT/h, about 10¹³ s⁻¹, where this theory fails and no spread is given. A reaction's rate is how fast an unreacted site is converted for good, if that were its only reaction. A product can fall back until its by-product leaves, or until a further step uses it up, which is assumed to take a second. Only the time that a site spends unreacted is counted, so a rate can exceed that step's. An H atom that splits off an arriving molecule on a metal is assumed not to return. The rate includes the wait for a molecule, so it can't exceed the collisions, and methods that all reach that limit may still differ on the barrier. Tunnelling, other conformers and a weakly bound molecule's free gliding are left out, so the spread isn't the whole error. These are single steps on an ideal face, and not rates of growth.", "celsius": [150, 250, 350], "pressures_Pa": {"precursor": 10}}, "surfaces": {"Cu(111)": {"is": "bare Cu(111)", "work_function_eV": {"r²SCAN+rVV10": 4.93}}, "ZrO₂": {"is": "hydroxylated monoclinic ZrO₂(-111), with 4.5 bridging OH per nm²", "note": "Every OH bridges two Zr, whereas half of those on the like face of HfO₂ are terminal, so the two differ in their sites as well as their cation.", "slab's_band_edges_from_the_vacuum_eV": {"r²SCAN+rVV10": {"highest_filled": -6.52, "lowest_empty": -2.09}, "HSE06-D3(BJ)": {"highest_filled": -7.22, "lowest_empty": -1.67}}}}, "precursor_on_the_clean_surfaces": {"Cu(111)": {"cell": "0.88 nm², 64 atoms before the gas, 4×4 k-points and 510 eV", "doubts": ["Some of these results are doubtful; see the notes after them."], "whole_molecule": {"held_by": "3 bonds between its N and the face's Cu and 3 bonds between its Hf and the face's Cu", "shortest_distances_Å": {"its N to the face's Cu": 2.24, "its Hf to the face's Cu": 3.09}, "its_most_stretched_bond": "Hf–N, by 4%", "bader_charge_of_the_bound_molecule_e": 0.0, "binding_energy_eV": {"r²SCAN+rVV10": -1.37, "rev-vdW-DF2": -0.8, "optB88-vdW": -1.01, "spread": "0.57 eV (42%)"}, "vibrations": "calculated", "desorption": {"log10_prefactor_per_second_at_250_C": 21.4, "log10_rate_constant_per_second": {"r²SCAN+rVV10": [5.9, 8.9, 10.8], "rev-vdW-DF2": [12.6, "at once", "at once"], "optB88-vdW": [10.1, 12.3, "at once"], "spread": [6.7, null, null]}}}, "fastest_reaction_by_r²SCAN+rVV10_at_250_C": {"equation": "HfCp(NMe₂)₃ → C₁₁H₂₂HfN₃* + H*, by C–H scission", "doubts": ["Some of these results are doubtful; see the notes after them."], "sort": "scission of one of its C–H bonds", "lengths_at_its_top_Å": {"C–H, parting": 1.83}, "bader_charge_of_the_gas's_atoms_at_its_end_e": 0.03, "barrier_eV": {"r²SCAN+rVV10": 0.72, "rev-vdW-DF2": 0.46, "optB88-vdW": 0.47, "spread": "0.26 eV (36%)"}, "reaction_energy_eV": {"r²SCAN+rVV10": -0.87, "rev-vdW-DF2": -0.5, "optB88-vdW": -0.7, "spread": "0.37 eV (43%)"}, "vibrations": "calculated", "log10_prefactor_per_second_at_250_C": 15.0, "notes_on_the_results": {"doubts": ["By r²SCAN+rVV10 at 250 °C its H could return within a second, so its rate holds only if that H is carried off."]}}, "other_reactions": [{"equation": "HfCp(NMe₂)₃ → Hf(C₅H₅)(NMe₂)₂* + NMe₂*", "doubts": ["Some of these results are doubtful; see the notes after them."], "r²SCAN+rVV10": {"reaction_energy_eV": -1.3}, "notes_on_the_results": {"doubts": ["At 250 °C its product mostly falls back.", "On its path the molecule comes near its periodic image, so the values include that contact."]}}, {"equation": "HfCp(NMe₂)₃ → Hf(NMe₂)₃* + C₅H₅*", "doubts": ["Some of these results are doubtful; see the notes after them."], "r²SCAN+rVV10": {"reaction_energy_eV": -1.75}, "notes_on_the_results": {"doubts": ["Another proposed path, which might be lower, came to nothing in DFT.", "On its path the molecule comes near its periodic image, so the values include that contact.", "Its reaction energy is that of a lower form of the product, to which no way was calculated."]}}], "notes_on_the_results": {"doubts": ["The bound molecule comes within 2.3 Å of its periodic image, so its energy includes that contact."]}}}, "comparison": {"about": "These are calculated steps on ideal slabs, and no forecast of whether or where a film grows, even where the methods agree. A rule that we built on such steps called 22 of 50 published cases of selective deposition rightly (44%), where always saying “no selectivity” gets 25. What follows comes from the same states as the rates above. The precursor's uptake is how often an empty site gains it for at least a second. Where the bound molecule stays that long, every collision is assumed to count, less any that a calculated saddle before that state turns back. Otherwise it's the collisions times the chance of its likeliest reaction that leaves its central atom there. It has a range where a product can fall back or carry that atom off, or where the whole molecule, if it ignored its neighbours, would fill most sites but leaves within a second, as the further step that uses that state up takes a second or no time. Where r²SCAN+rVV10 has a by-product leave within that second, its calculated exit is the further step, and gives no range.", "log10_of_the_precursor's_uptake_on_Cu(111)_over_that_on_ZrO₂": {"r²SCAN+rVV10": [0.0], "rev-vdW-DF2": [-0.9, -0.2], "optB88-vdW": [-0.7, -0.9]}, "at_250_C": "By r²SCAN+rVV10, on Cu(111) the precursor is taken up by reacting (HfCp(NMe₂)₃ → C₁₁H₂₂HfN₃* + H*, by C–H scission), at about 10^4 s⁻¹. On Cu(111) that holds only if the H that it loses doesn't return, which is unlikely unless it reacts further, as the step is uphill in free energy even with that H gone as H₂. On ZrO₂ the precursor is taken up by reacting (O–H* + HfCp(NMe₂)₃ → O–Hf(C₅H₅)(NMe₂)₂* + HNMe₂), at about 10^4 s⁻¹. Its calculated uptake is within tenfold on the two by all 3 methods. It's over 1 s⁻¹ on both by all 3 methods."}, "run_times": {"about": "Measured hours of all the calculations that this pair draws on, most of which other records share. A card is a GPU.", "programs": ["dft", "dft", "PET-MAD-S 1.6.0", "dft-python", "simple-dftd3 1.7"], "r²SCAN+rVV10": {"core_hours": 988.35, "card_hours": 0.55}, "rev-vdW-DF2": {"core_hours": 48.45}, "optB88-vdW": {"core_hours": 44.4}, "HSE06-D3(BJ)": {"core_hours": 0.11, "card_hours": 0.07}, "ωB97M-V": {"core_hours": 0.35, "card_hours": 0.16}, "searches, and other runs": {"core_hours": 326.31, "card_hours": 0.18}}}